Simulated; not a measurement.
{"formula": "PdS2", "space_group": "Pbca", "property": "the band gap in LAK, TASK, mTASK or HLE17, semilocal stand-ins for a hybrid", "method": {"name": "a meta-GGA made for gaps, starting from the crystal as relaxed in r²SCAN+rVV10", "program": "VASP 6.6.1", "settings": {"functional": "mTASK"}, "run_in": "mTASK", "in_general": "Each meta-GGA is self-consistent on the ground state's structure and magnetic order, without spin–orbit coupling. In our tests against measured gaps, mean errors for s–p semiconductors and wide-gap insulators were: TASK +0.1 and −0.5 eV, mTASK +0.4 and +0.5, LAK −0.2 and −2.4, HLE17 −0.3 and −1.7, and r²SCAN −0.6 and −2.5. All were low for oxides with empty d shells, and TASK averaged −0.7 in oxides and fluorides. VASP gives the levels, and our own scripts find the band edges. Any check in GPAW calls Libxc through a wrapper of our own for LAK and HLE17, and makes some of its PAW files afresh."}, "values": {"band_gap_in_mTASK_in_eV": 0.35, "excess_of_the_least_direct_gap_over_the_band_gap_in_mTASK_in_eV": 0.96}, "structure": {"cell": {"a": 5.479, "b": 5.562, "c": 7.512}, "sites": [["Pd", "4a", 0, 0, 0], ["S", "8c", 0.1049, 0.1104, 0.4175]], "relaxed_in": "r²SCAN+rVV10", "starting_structure": "a measured one from the Crystallography Open Database"}, "notes_on_the_results": {"notes": ["Band gap in mTASK, by VASP, on the structure that r²SCAN+rVV10 gave: 0.35 eV, indirect, from Γ to a point near k = (0.44, 0.46, 0). The least direct gap is 1.31 eV, at a point near k = (0.26, 0, 0). Here k is in the reciprocal axes of the conventional cell.", "Band gap in r²SCAN+rVV10 itself, by our DFT code in the ground state: 0.07 eV, indirect, from Γ to a point near k = (0.4, 0.46, 0)."]}, "run_times": {"this_calculation": ["VASP, mTASK ground state and band-edge search (12 atoms, 90 k-points): 6.2 min on 16 vCPUs (AMD EPYC)."]}}